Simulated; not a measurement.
{"formula": "Ti6SnBi", "space_group": "Pm-3", "property": "electric field gradients and quadrupole couplings", "method": {"name": "r²SCAN", "program": "dft", "known_error": "In our tests on 74 crystals, none a known magnet or with a U, 83 quadrupole couplings lay typically 10% from the measured ones, but small ones can be far off, and in four salts with nearly degenerate d orbitals Fe's Mössbauer splittings were mostly 1.6 to 3 times too large."}, "notes": ["The gradients are for atoms at rest. Vzz is the tensor's principal value of largest size. A coupling is the size of eQVzz/h, for the isotope's tabulated quadrupole moment Q (Stone, IAEA, INDC(NDS)-0833, 2021).", "Spin–orbit coupling is left out, which can move the gradients at and beside Sn and Bi. In our tests it moved some heavy elements' by next to nothing, and Bi's in Bi₂Se₃ by over half.", "The gradients are those of the magnetic state, whose order, uneven filling of the orbitals or slight distortion can give a site a gradient or an asymmetry that the structure's symmetry forbids. Where it makes a site's atoms differ, the largest is given. An NQR line leaves out the hyperfine field of that order, which would split it.", "The remaining notes are on the crystal's structure and ground state.", "r²SCAN can give a metal moments that are too large, or that the real one lacks, and can choose the wrong order."], "values": {"sites": {"Ti": {"Vzz_1e21_V_per_m2": 1.58, "asymmetry": 0.74, "Vzz_axis": "along ⟨100⟩", "isotope": "49Ti", "quadrupole_coupling_size_MHz": 9.42, "highest_NQR_line_MHz": 1.9}, "Sn": {"Vzz_1e21_V_per_m2": 0.0}, "Bi": {"Vzz_1e21_V_per_m2": 0.0}}}, "structure": {"cell": {"a": 5.292}, "sites": [["Ti", "6f", 0.2454, 0, 0.5], ["Sn", "1a", 0, 0, 0], ["Bi", "1b", 0.5, 0.5, 0.5]], "relaxed_in": "r²SCAN", "starting_structure": "a calculated one from the Open Quantum Materials Database"}, "ground_state": {"method": "r²SCAN", "program": "dft", "energy_above_hull_meV_per_atom": 3, "magnetic_order": "ferromagnetic"}, "run_times": {"this_property": ["r²SCAN single point with electric field gradients, 2 runs (8 atoms, spin-polarised): 26 s (1,372 k-points) and 68 s (2,662 k-points) on 16 vCPUs (AMD EPYC)."]}}